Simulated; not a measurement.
{"formula": "Y3Al5O12", "space_group": "Ia-3d", "property": "a dopant's or impurity's charge states, levels and formation energy", "of": {"defect": "Ru on Al's site", "site": ["Al", "16a", 0, 0, 0]}, "series": ["Guests on Al's site in Y3Al5O12 (Ia-3d)", "Ru on Al's site in different crystals"], "results": {"r²SCAN": {"method": {"name": "r²SCAN supercell at one k-point, searched from several starting structures in PBEsol, corrected for its size, and set against HSE06's band edges, with the energies of the states that are stable or nearly so from a larger supercell of 160 atoms", "program": "VASP 6.6.1 for the supercells and the alignment of the band edges, and our DFT code for the host's permittivities, gap in HSE06 and competing phases, with our own scripts for the search, the relaxations and the size correction", "known_error": "As it's run here, against 33 measured levels of 4d and 5d metals on a site (21 in Si or Ge), this method was 0.18 eV off on average, or 14% of the gap (35% at worst), and mostly too high, where guessing mid-gap is 26% off. Any that it didn't find in the gap (5) count as at its edge. That passed our mark. The tests of the method as it's run here weren't blind: the calculation, and our rules for which values count, were refined after results on those cases had been seen, though nothing was fitted to them. Formation energies were checked only for 8 interstitial 3d metals in Si, and were 0.43 eV (16%) from measured ones on average, and mostly too low.", "formation_energies": "They are VASP's, all lowered by 0.21 eV, which is our DFT code's difference from it on single points at a charge of +1, each with its own elements. That is because VASP's PAW files here are lighter."}, "values": {"host_band_gap_in_HSE06_eV": 6.25, "stable_charges": [2, 1, 0, -1], "transition_levels": [{"charges": "+2/+1", "above_valence_band_eV": 1.98, "below_conduction_band_eV": 4.28}, {"charges": "+1/0", "above_valence_band_eV": 3.19, "below_conduction_band_eV": 3.06}, {"charges": "0/-1", "above_valence_band_eV": 4.43, "below_conduction_band_eV": 1.83}], "formation_energy_with_fermi_level_at_valence_band_top_eV": {"+3": -3.38, "+2": -4.19, "+1": -2.21, "0": 0.98, "-1": 5.4}, "formation_energy_with_fermi_level_in_mid_gap_eV": 0.91, "growth_for_these_energies": {"favours_the_defect": "most", "chemical_potentials_from_elements_at_0_K_eV": {"Ru": 0.0, "Al": -5.65}, "in_equilibrium_with": ["elemental Ru", "solid RuO₂ from the Materials Project", "solid Y₂Ru₂O₇ from the Materials Project"]}, "unpaired_electrons": {"+2": 3, "+1": 2, "0": 1, "-1": 0}, "capture_of_a_carrier": {"charge_before": 0, "captures": "hole", "zero_phonon_line_eV": 3.19, "relaxation_energy_eV": 0.97, "mean_phonon_energy_meV": 78, "huang_rhys_factor": 12.5, "classical_barrier_to_nonradiative_capture_eV": 1.27, "emission_peak_if_radiative_eV": 2.22, "emission_width_at_300_K_eV": 0.68}}, "bader_charges": {"method": "Bader's partition of r²SCAN's density in our DFT code, on VASP's structures and spins, in units of e. They are usually much smaller than formal charges.", "by_the_cell's_charge": {"+2": {"guest": 2.22, "atom_that_it_replaces": 2.61, "nearest_neighbours": [{"element": "O", "count": 6, "mean_charge": -1.35, "in_the_perfect_crystal": -1.64}]}, "+1": {"guest": 1.91, "atom_that_it_replaces": 2.61, "nearest_neighbours": [{"element": "O", "count": 6, "mean_charge": -1.41, "in_the_perfect_crystal": -1.64}]}, "0": {"guest": 1.54, "atom_that_it_replaces": 2.61, "nearest_neighbours": [{"element": "O", "count": 6, "mean_charge": -1.47, "in_the_perfect_crystal": -1.64}]}, "−1": {"guest": 1.1, "atom_that_it_replaces": 2.61, "nearest_neighbours": [{"element": "O", "count": 6, "mean_charge": -1.51, "in_the_perfect_crystal": -1.64}]}}}, "second_code": {"method": "Our DFT code repeated the stable states in r²SCAN as single points on VASP's structures and spins, with its own PAW files and its own energies of the elements. It then searched each for a lower electronic state, with the spin free and the atoms held. The structures, the band edges, any change in a larger supercell and any hydrogen-like estimate are taken from the first calculation, so those aren't checked.", "levels_above_valence_band": {"(+2/+1)": {"VASP_eV": 1.98, "dft_eV": 2.0, "difference_as_percent_of_the_gap": 0.4}, "(+1/0)": {"VASP_eV": 3.19, "dft_eV": 3.23, "difference_as_percent_of_the_gap": 0.7}, "(0/−1)": {"VASP_eV": 4.43, "dft_eV": 4.47, "difference_as_percent_of_the_gap": 0.8}}, "formation_energy_from_the_elements_in_mid_gap": {"VASP_eV": 6.77, "dft_eV": 6.56, "difference_as_percent": -3.1}, "search_by_charge": {"+2": "It found no state more than 0.05 eV lower.", "+1": "It found no state more than 0.05 eV lower.", "0": "It found no state more than 0.05 eV lower.", "−1": "It found no state more than 0.05 eV lower."}}, "g0w0": {"method": "Our DFT code ran G₀W₀ from r²SCAN, without spin–orbit coupling, on the host's own cell, with a k-mesh of 2×2×2, and on the defect's closed shells, with the supercell's 80 sites and one k-point. A closed shell's quasiparticle gives the level with the atoms held, and our own code corrects that for the cell's size, taking its charge as a point. VASP's energy of the relaxation that follows is added where an electron leaves, and subtracted where one arrives. A level that takes several electrons at once is the mean of its steps. These levels weren't converged in the cell's size or checked against measurements, and a d or f level can depend strongly on the functional from which G₀W₀ starts.", "host's_gap_eV": 7.38, "levels": {"(0/−1)": {"r²SCAN's_level_as_percent_of_HSE06's_gap": 71, "G₀W₀'s_level_above_its_valence_band_eV": 5.11, "as_percent_of_its_gap": 69, "steps": [{"from_charge": -1, "to_charge": 0, "G₀W₀'s_level_with_the_atoms_held_eV": 4.05, "r²SCAN's_relaxation_energy_eV": 1.06}]}}}}, "HSE06": {"method": {"name": "HSE06 supercell at one k-point, with the atoms relaxed from where r²SCAN left them after a search in PBEsol, and also from where the other hybrid did, and corrected for its size, with r²SCAN's changes of energy in a larger supercell of 160 atoms", "program": "Our DFT code, after the semilocal runs in VASP 6.6.1, with our own scripts for the search, the relaxations and the size correction", "known_error": "As it's run here, against 33 measured levels of 4d and 5d metals on a site (21 in Si or Ge), this method was 0.12 eV off on average, or 10% of the gap (32% at worst), and mostly too high, where guessing mid-gap is 26% off. Any that it didn't find in the gap (6) count as at its edge. That passed our mark. The tests of the method as it's run here weren't blind: the calculation, and our rules for which values count, were refined after results on those cases had been seen, though nothing was fitted to them."}, "values": {"host_band_gap_eV": 6.28, "stable_charges": [2, 1, 0, -1], "transition_levels": [{"charges": "+2/+1", "above_valence_band_eV": 1.62, "below_conduction_band_eV": 4.66}, {"charges": "+1/0", "above_valence_band_eV": 2.96, "below_conduction_band_eV": 3.33}, {"charges": "0/-1", "above_valence_band_eV": 4.38, "below_conduction_band_eV": 1.91}]}}, "DD-RSH-CAM": {"method": {"name": "DD-RSH-CAM supercell at one k-point, with the atoms relaxed from where r²SCAN left them after a search in PBEsol, and corrected for its size, with r²SCAN's changes of energy in a larger supercell of 160 atoms", "program": "Our DFT code, after the semilocal runs in VASP 6.6.1, with our own scripts for the search, the relaxations and the size correction", "known_error": "As it's run here, against 31 measured levels of 4d and 5d metals on a site (21 in Si or Ge), this method was 0.17 eV off on average, or 13% of the gap (32% at worst), and mostly too high, where guessing mid-gap is 25% off. Any that it didn't find in the gap (6) count as at its edge. That passed our mark. It gave no value for 2 more. The tests of the method as it's run here weren't blind: the calculation, and our rules for which values count, were refined after results on those cases had been seen, though nothing was fitted to them."}, "values": {"host_band_gap_eV": 8.08, "stable_charges": [2, 1, 0, -1], "further_charges_may_be_stable": true, "transition_levels": [{"charges": "+2/+1", "above_valence_band_eV": 2.51, "below_conduction_band_eV": 5.57}, {"charges": "+1/0", "above_valence_band_eV": 3.97, "below_conduction_band_eV": 4.11}, {"charges": "0/-1", "above_valence_band_eV": 5.51, "below_conduction_band_eV": 2.57}], "capture_of_a_carrier": {"charge_before": 1, "captures": "electron", "zero_phonon_line_eV": 4.11, "relaxation_energy_eV": 1.06, "mean_phonon_energy_meV": 87, "huang_rhys_factor": 12.1, "classical_barrier_to_nonradiative_capture_eV": 2.21, "emission_peak_if_radiative_eV": 3.06, "emission_width_at_300_K_eV": 0.74}}}}, "formation_energy_from_the_elements_in_mid_gap": {"about": "The guest comes from its element at 0 K, and any atom that it replaces returns to its own, so no compound limits their chemical potentials. The Fermi level is in the middle of HSE06's gap, and each method has its own lowest charge there. The elements have r²SCAN's structures and magnetic orders in each method, but for weak moments and moves worth under 0.05 eV, and any change that r²SCAN found in a larger supercell is added in each. Unless it's noted otherwise, the r²SCAN and rev-vdW-DF2 values are VASP's, shifted by our DFT code's difference from it on single points in r²SCAN. The HSE06 value comes from the same code and supercells as its levels, with no dispersion forces. The rev-vdW-DF2 value comes from single points in VASP on r²SCAN's structures and spins, at each charge within 0.5 eV of the lowest in r²SCAN. HSE06's and rev-vdW-DF2's formation energies haven't been checked against measurements. The charge in mid-gap is +1 in r²SCAN, 0 in HSE06, +1 in rev-vdW-DF2. HSE06's value rests on elemental Ru, and a hybrid is poorly suited to a metal with partly filled d bands. The shift of VASP's values is 0.21 eV downwards.", "r²SCAN": {"program": "VASP, shifted towards our DFT code", "charge": 1, "energy_eV": 6.56}, "HSE06": {"program": "our DFT code", "charge": 0, "energy_eV": 5.98, "by_charge_with_fermi_level_at_valence_band_top_eV": {"+2": 1.4, "+1": 3.02, "0": 5.98, "−1": 10.35}}, "rev-vdW-DF2": {"program": "VASP, shifted towards our DFT code", "charge": 1, "energy_eV": 6.78}, "agreement": {"on_the_sign": "they agree", "spread_eV": 0.8, "spread_as_percent_of_the_mean_size": 12}}, "explaining_quantities": {"about": "These are for the first supercell, and the charges that came out stable, except those whose energy is only an estimate. Each functional relaxes from the last one's structure, and stops once it's predicted to gain under 8 meV more (16 in r²SCAN, after its first step), so distances may be a few hundredths of an Å off its own minimum, or still the last one's. One k-point can split bonds that should be equal, by as much as 6% for a soft centre in a narrow gap, and so a splitting of that size doesn't show a real distortion. A guest's move off its site may be false too. Orbitals are Kohn–Sham ones at the supercell's one k-point, which misses the band edges, and count from that functional's own valence-band top with no correction for the cell's charge, so they aren't transition levels. The nearest atoms needn't all be bonded.", "host_band_edges_on_r²SCAN's_structure_with_the_mean_potentials_aligned": {"r²SCAN": {"valence_band_top_eV": 0.0, "conduction_band_bottom_eV": 5.12}, "HSE06": {"valence_band_top_eV": -0.83, "conduction_band_bottom_eV": 5.42}}, "host_static_permittivity_in_r²SCAN_principal_values": [11.2, 11.2, 11.2], "r²SCAN": {"moments_and_shares": "within VASP's atomic spheres", "nearest_atoms_of_the_replaced_atom_Å": {"O": [1.92, 1.92, 1.92, 1.92, 1.92, 1.92]}, "by_charge": {"+2": {"nearest_atoms_Å": {"O": [1.95, 1.95, 1.95, 1.95, 1.95, 1.95]}, "guest_off_its_site_Å": 0.0, "largest_move_of_a_host_atom_Å": 0.11, "the_cell's_moment_μB": 3, "moment_on_the_guest_μB": 2.14, "highest_filled_orbital": {"eV": -0.1, "percent_on_the_guest": 26}, "lowest_empty_orbital": {"eV": 1.53, "percent_on_the_guest": 74}}, "+1": {"nearest_atoms_Å": {"O": [2.0, 2.0, 2.0, 2.0, 2.01, 2.0]}, "guest_off_its_site_Å": 0.0, "largest_move_of_a_host_atom_Å": 0.08, "the_cell's_moment_μB": 2, "moment_on_the_guest_μB": 1.57, "highest_filled_orbital": {"eV": 1.82, "percent_on_the_guest": 77}, "lowest_empty_orbital": {"eV": 2.47, "percent_on_the_guest": 78}}, "0": {"nearest_atoms_Å": {"O": [2.05, 2.05, 2.05, 2.05, 2.1, 2.1]}, "guest_off_its_site_Å": 0.0, "largest_move_of_a_host_atom_Å": 0.19, "the_cell's_moment_μB": 1, "moment_on_the_guest_μB": 0.86, "highest_filled_orbital": {"eV": 2.59, "percent_on_the_guest": 80}, "lowest_empty_orbital": {"eV": 3.39, "percent_on_the_guest": 84}}, "-1": {"nearest_atoms_Å": {"O": [2.13, 2.13, 2.13, 2.13, 2.13, 2.13]}, "guest_off_its_site_Å": 0.01, "largest_move_of_a_host_atom_Å": 0.23, "the_cell's_moment_μB": 0, "highest_filled_orbital": {"eV": 3.42, "percent_on_the_guest": 85}, "lowest_empty_orbital": {"eV": 5.39, "percent_on_the_guest": 2}}}}, "HSE06": {"moments_and_shares": "Hirshfeld's and Voronoi's, in our DFT code", "nearest_atoms_of_the_replaced_atom_Å": {"O": [1.93, 1.93, 1.92, 1.93, 1.93, 1.93]}, "by_charge": {"+2": {"nearest_atoms_Å": {"O": [1.93, 1.93, 1.93, 1.93, 1.93, 1.93]}, "guest_off_its_site_Å": 0.0, "largest_move_of_a_host_atom_Å": 0.11, "the_cell's_moment_μB": 3, "moment_on_the_guest_μB": 2.1, "highest_filled_orbital": {"eV": -0.16, "percent_on_the_guest": 12}, "lowest_empty_orbital": {"eV": 2.82, "percent_on_the_guest": 65}}, "+1": {"nearest_atoms_Å": {"O": [1.98, 1.99, 1.99, 1.99, 1.99, 1.99]}, "guest_off_its_site_Å": 0.0, "largest_move_of_a_host_atom_Å": 0.07, "the_cell's_moment_μB": 2, "moment_on_the_guest_μB": 1.54, "highest_filled_orbital": {"eV": 1.4, "percent_on_the_guest": 62}, "lowest_empty_orbital": {"eV": 3.81, "percent_on_the_guest": 69}}, "0": {"nearest_atoms_Å": {"O": [2.03, 2.03, 2.03, 2.03, 2.07, 2.07]}, "guest_off_its_site_Å": 0.0, "largest_move_of_a_host_atom_Å": 0.16, "the_cell's_moment_μB": 1, "moment_on_the_guest_μB": 0.83, "highest_filled_orbital": {"eV": 2.48, "percent_on_the_guest": 68}, "lowest_empty_orbital": {"eV": 5.04, "percent_on_the_guest": 73}}, "-1": {"nearest_atoms_Å": {"O": [2.12, 2.12, 2.12, 2.12, 2.12, 2.12]}, "guest_off_its_site_Å": 0.0, "largest_move_of_a_host_atom_Å": 0.21, "the_cell's_moment_μB": 0, "highest_filled_orbital": {"eV": 3.43, "percent_on_the_guest": 74}, "lowest_empty_orbital": {"eV": 6.57, "percent_on_the_guest": 1}}}}, "DD-RSH-CAM": {"moments_and_shares": "Hirshfeld's and Voronoi's, in our DFT code", "nearest_atoms_of_the_replaced_atom_Å": {"O": [1.92, 1.92, 1.92, 1.92, 1.92, 1.92]}, "by_charge": {"+3": {"is_settled": false, "nearest_atoms_Å": {"O": [1.92, 1.92, 1.92, 1.92, 1.92, 1.92]}, "guest_off_its_site_Å": 0.01, "largest_move_of_a_host_atom_Å": 0.17, "the_cell's_moment_μB": 2, "moment_on_the_guest_μB": 2.27, "highest_filled_orbital": {"eV": -0.05, "percent_on_the_guest": 0}, "lowest_empty_orbital": {"eV": 4.06, "percent_on_the_guest": 0}}, "+2": {"nearest_atoms_Å": {"O": [1.92, 1.92, 1.92, 1.92, 1.92, 1.92]}, "guest_off_its_site_Å": 0.0, "largest_move_of_a_host_atom_Å": 0.11, "the_cell's_moment_μB": 3, "moment_on_the_guest_μB": 2.26, "highest_filled_orbital": {"eV": -0.18, "percent_on_the_guest": 0}, "lowest_empty_orbital": {"eV": 4.88, "percent_on_the_guest": 67}}, "+1": {"nearest_atoms_Å": {"O": [1.97, 1.97, 1.97, 1.97, 1.97, 1.97]}, "guest_off_its_site_Å": 0.0, "largest_move_of_a_host_atom_Å": 0.07, "the_cell's_moment_μB": 2, "moment_on_the_guest_μB": 1.62, "highest_filled_orbital": {"eV": 1.23, "percent_on_the_guest": 59}, "lowest_empty_orbital": {"eV": 6.08, "percent_on_the_guest": 70}}, "0": {"nearest_atoms_Å": {"O": [2.03, 2.03, 2.03, 2.03, 2.06, 2.06]}, "guest_off_its_site_Å": 0.0, "largest_move_of_a_host_atom_Å": 0.15, "the_cell's_moment_μB": 1, "moment_on_the_guest_μB": 0.86, "highest_filled_orbital": {"eV": 2.24, "percent_on_the_guest": 66}, "lowest_empty_orbital": {"eV": 7.34, "percent_on_the_guest": 72}}, "-1": {"nearest_atoms_Å": {"O": [2.12, 2.12, 2.12, 2.12, 2.12, 2.12]}, "guest_off_its_site_Å": 0.0, "largest_move_of_a_host_atom_Å": 0.21, "the_cell's_moment_μB": 0, "highest_filled_orbital": {"eV": 3.34, "percent_on_the_guest": 74}, "lowest_empty_orbital": {"eV": 8.38, "percent_on_the_guest": 0}}}}}, "structure": {"host": {"relaxed_in": "r²SCAN", "relaxed_by": "our DFT code", "cell": {"a": 12.01}, "sites": [["Y", "24c", 0.125, 0, 0.25], ["Al", "16a", 0, 0, 0], ["Al", "24d", 0.375, 0, 0.25], ["O", "96h", 0.0307, 0.0504, 0.649]], "starting_structure": "a measured one from the Crystallography Open Database"}, "defect_in_r²SCAN": {"supercell_vectors_Å": [[6.005, 6.005, -6.005], [6.005, 6.005, 6.005], [6.005, -6.005, -6.005]], "the_16_nearest_atoms_from_the_guest_by_charge_Å": {"+2": [["O", 0.38, -0.61, -1.82], ["O", -1.82, 0.37, -0.61], ["O", 1.82, -0.37, 0.61], ["O", -0.61, -1.82, 0.38], ["O", 0.61, 1.82, -0.37], ["O", -0.37, 0.61, 1.82], ["Al", 3.05, -1.53, -0.02], ["Al", -3.05, 1.53, 0.03], ["Al", -0.03, 3.05, -1.53], ["Al", 1.53, 0.03, -3.05], ["Al", -1.53, -0.03, 3.05], ["Al", 0.02, -3.05, 1.53], ["Y", -1.54, -0.01, -3.1], ["Y", 3.1, 1.54, 0.01], ["Y", 0.01, 3.1, 1.54], ["Y", -3.1, -1.54, -0.01]], "+1": [["O", 0.38, -0.64, -1.86], ["O", -0.38, 0.64, 1.86], ["O", -1.86, 0.38, -0.64], ["O", 1.86, -0.38, 0.64], ["O", -0.64, -1.86, 0.38], ["O", 0.64, 1.86, -0.38], ["Al", -3.05, 1.53, 0.02], ["Al", 1.53, 0.02, -3.05], ["Al", -1.53, -0.02, 3.05], ["Al", 3.05, -1.53, -0.02], ["Al", -0.02, 3.05, -1.53], ["Al", 0.01, -3.05, 1.53], ["Y", -1.52, -0.02, -3.06], ["Y", 3.06, 1.52, 0.02], ["Y", -3.06, -1.52, -0.02], ["Y", 0.01, 3.06, 1.52]], "0": [["O", -1.89, 0.38, -0.68], ["O", 1.89, -0.38, 0.68], ["O", -0.69, -1.9, 0.38], ["O", 0.69, 1.9, -0.38], ["O", 0.38, -0.72, -1.94], ["O", -0.38, 0.72, 1.94], ["Y", 0.01, 3.02, 1.51], ["Y", 0.0, -3.02, -1.51], ["Y", -1.5, -0.01, -3.03], ["Y", 1.5, 0.02, 3.03], ["Y", -3.03, -1.51, -0.01], ["Y", 3.03, 1.51, 0.01], ["Al", 3.05, -1.52, -0.01], ["Al", -3.05, 1.52, 0.01], ["Al", 0.0, -3.05, 1.52], ["Al", 0.0, 3.05, -1.52]], "-1": [["O", -0.39, 0.75, 1.96], ["O", 1.96, -0.39, 0.74], ["O", 0.75, 1.96, -0.39], ["O", 0.41, -0.74, -1.96], ["O", -1.96, 0.41, -0.74], ["O", -0.74, -1.96, 0.41], ["Y", -1.48, 0.0, -2.97], ["Y", -2.97, -1.48, 0.0], ["Y", 0.0, -2.97, -1.48], ["Y", 1.49, 0.01, 2.98], ["Y", 2.98, 1.49, 0.01], ["Y", 0.01, 2.98, 1.49], ["Al", -1.51, 0.01, 3.07], ["Al", 1.53, 0.0, -3.06], ["Al", 3.07, -1.51, 0.01], ["Al", -3.06, 1.53, 0.0]]}}}, "notes": {"on all the methods": ["Charges from +3 to −3 were calculated, in a supercell of 80 atoms whose images lie 10.4 Å apart. There, at one mean-value k-point, away from Γ, VASP relaxed 88 defect structures with PBEsol, and then, with r²SCAN, the best at each charge that the defect held. A relaxation stops, often at its first step in the second functional, once it is predicted to gain under 4 meV more in the first or 8 meV in the second (16 after its first step), and that gain is counted. One that runs out of steps may have up to 50 meV left. The size correction (after Kumagai and Oba) uses a static permittivity of 11.2. Of the structures in PBEsol, 16 began from random distortions on the reported site, at charges of +2, +1, 0 and −1. Where PBEsol left other forms near the best there, the lowest few were relaxed in r²SCAN too. That stage found no clearly lower state that is counted. Each of two sites of Al had its own search through the charges. The numbers here are for the site Al1, on which the defect costs least in r²SCAN, to within 0.05 eV, at a charge of 0.", "The levels on the other site are only for information, and are from r²SCAN's energies in the first supercell, counted from HSE06's valence-band top. On Al2 it costs 1.77 eV more in mid-gap, and has (+3/+2) at 1.00 eV; (+2/+1) at 2.08 eV; (+1/0) at 3.19 eV; (0/−1) at 4.19 eV; (−1/−2) at 5.03 eV.", "Only the nearest neighbours are listed, so longer bonds may be left out.", "An element's sites are numbered in the order in which the structure lists them.", "Every value leaves out spin–orbit coupling, which in r²SCAN hardly changes the host's gap.", "The host was relaxed with its symmetry kept. On a coarser k-mesh that both codes took, VASP's gap with the supercell's PAW files differs from our DFT code's in HSE06 by +0.012 eV (+0.2%).", "DD-RSH-CAM's share of exact exchange comes from the electronic permittivity in r²SCAN, and wasn't made self-consistent. Fitted to the screening in the random-phase approximation on r²SCAN's bands, its inverse range is 1.45 Å⁻¹.", "The search can still miss a lower structure. In 91 settled defects of a random sample, twelve further random starting structures at each charge that they held lowered the least energy at some Fermi level by over 0.1 eV in 11, in r²SCAN's first supercell. The median of those falls was 0.4 eV (17% of the gap), and the largest 1.9 eV. Counting unstable charges too, 27 of 424 states fell by over 0.1 eV. This record's values include no such further random structures.", "To scale any error here, 0.1 eV is 1.6% of this crystal's gap in HSE06. The tests and other runs of ours that the methods' notes cite mostly used earlier builds of the programs."], "on r²SCAN": ["Aligned by the mean electrostatic potential, HSE06's valence-band top lies 0.83 eV below r²SCAN's, and its conduction-band bottom 0.31 eV above r²SCAN's, whose gap is 5.12 eV with the supercell's settings. Unless it is said below, a deep level stays put while those edges move, so its depth changes by that edge's shift.", "With r²SCAN, VASP also relaxed the states that are stable or nearly so in a larger supercell, of 160 atoms whose images lie 12.0 Å apart, and corrected them likewise. That changed their energies by +0.03 eV at +2, 0.00 eV at +1, −0.03 eV at 0 and −0.03 eV at −1. The results include those changes, while the structures and the relaxation that follows a capture are the first cell's. Any other charge takes the change of the nearest one that was repeated. Counting from the valence-band top, the first cell alone gave (+2/+1) at 2.00 eV; (+1/0) at 3.22 eV; (0/−1) at 4.43 eV.", "At a charge of −1, it has 6 O at 2.13 Å, where Al had 6 O at 1.92 Å. At a charge of 0, with one unpaired electron and 86% of the atoms' spin on one Ru, it has 6 O at 2.05 to 2.10 Å, where Al had 6 O at 1.92 Å. At a charge of +1, with two unpaired electrons and 81% of the atoms' spin on one Ru, it has 6 O at 2.00 Å, where Al had 6 O at 1.92 Å. At a charge of +2, with three unpaired electrons and 74% of the atoms' spin on one Ru, it has 6 O at 1.95 Å, where Al had 6 O at 1.92 Å.", "At a charge of 0 the defect can capture a hole from the valence-band top, which frees 3.19 eV. The atoms then move, by 1.4 amu^½ Å in mass-weighted distance, and give 0.97 eV to phonons, so the emission peaks at 2.22 eV. Of that relaxation, 0.42 eV is the correction for the cell's size, mostly for the ions' polarisation beyond it. The motion and its forces are only those within the cell. By the forces that set off that motion, the phonons' mean energy is 78 meV, and so the Huang–Rhys factor is 13. That makes the band 0.65 eV wide at half its height in the cold, and 0.68 eV at 300 K. The two states' parabolas cross 1.3 eV up, which is the classical barrier to capture without light. Any error in HSE06's gap passes into these energies. Stiff modes rule the phonons' mean energy, so the Huang–Rhys factor is a lower bound. This isn't the light of a transition within Ru's own d or f shells, which wasn't calculated. The hole is taken from its band's edge, though by this method it first traps itself in this crystal, by 0.66 eV, which would lower the zero-phonon line by as much. In our tests of an earlier version of this method in GaN, emission peaks were 0.15 to 0.9 eV too low, or 4 to 26% of its gap.", "At a charge of +3 at least one starting structure didn't settle, or moved atoms too far out for this cell, and is left out. Where Ru has a partly filled d or f shell, its levels are less sure, since r²SCAN misplaces such a shell.", "O₂ is taken as no richer than at 1000 K and 1 bar, and all else is at 0 K. With the Fermi level less than 2.21 eV above the valence-band top, or less than 0.85 eV below the conduction-band bottom, its energy is below zero, so it would form until it had pushed the Fermi level back.", "At a charge of +3, where it isn't stable, the last carriers may be the band's own, which only so small a cell holds near the defect. The size correction reaches 1.8 eV in the first supercell, so the energy at a charge of +3 is less sure. HSE06 often makes so wide a gap too narrow, by a few tenths of an eV or, in the widest, by over 2 eV, so levels may lie further from one edge or both than is given, and one just inside the true gap may be missed. The edges' error also passes into the formation energies of charged states, and of those with a shallow or localised carrier.", "The chemical potentials rest on energies at 0 K in r²SCAN, by our DFT code, of the elements, the host and any competing phases, each relaxed within its symmetry and searched for lower magnetic states in small cells. Those phases were picked from lists of known and predicted crystals by earlier calculations and learned potentials' estimates, so one may have been missed. Unmeasured cells that seem to be only the host with a little of the guest weren't counted."], "on HSE06": ["Our DFT code then relaxed the perfect cell and six of the defect's structures in HSE06, on the same lattice. The perfect cell's atoms moved by up to 0.01 Å, which gained 0.02 eV, and the defect's structures were given the same moves beforehand. The valence-band top and the gap of 6.28 eV are HSE06's by our DFT code for the crystal's own cell, whose atoms were relaxed likewise, but on a k-mesh and with its symmetry kept. That widened the gap by 0.03 eV.", "At each structure's end our DFT code searched for a lower electronic state, with the net spin free. The atoms were held in that search, so it can miss a state that is lower only once they have moved. For the states that count it found none more than 0.03 eV lower.", "At a charge of +3 the defect was also relaxed from the structure and spin that it has in DD-RSH-CAM, which gave the state that counts, whose gain on relaxing is from there.", "With r²SCAN, VASP also relaxed the states that are stable or nearly so in a larger supercell, of 160 atoms whose images lie 12.0 Å apart, and corrected them likewise. That changed their energies by +0.03 eV at +2, 0.00 eV at +1, −0.03 eV at 0 and −0.03 eV at −1. HSE06 wasn't run in that cell, and its energies at those charges are given the same changes. Any other charge takes the change of the nearest one that was repeated.", "Counting from the valence-band top, the study from r²SCAN's energies, in HSE06's gap of 6.25 eV on r²SCAN's structure, has (+2/+1) at 1.98 eV; (+1/0) at 3.19 eV; (0/−1) at 4.43 eV.", "At a charge of −1, it has 6 O at 2.12 Å, where Al had 6 O at 1.93 Å. At a charge of 0, with one unpaired electron and 82% of the atoms' spin on one Ru, it has 6 O at 2.03 to 2.07 Å, where Al had 6 O at 1.93 Å. At a charge of +1, with two unpaired electrons and 77% of the atoms' spin on one Ru, it has 6 O at 1.99 Å, where Al had 6 O at 1.93 Å. At a charge of +2, with three unpaired electrons and 70% of the atoms' spin on one Ru, it has 6 O at 1.93 Å, where Al had 6 O at 1.93 Å.", "The defect's own relaxation in HSE06 gained 0.06 eV at +3, 0.05 eV at +2, 0.05 eV at +1, 0.05 eV at 0 and 0.02 eV at −1.", "Of that relaxation, 0.43 eV is the correction for the cell's size, mostly for the ions' polarisation beyond it. The motion and its forces are only those within the cell. By the forces that set off that motion, the phonons' mean energy is 83 meV, and so the Huang–Rhys factor is 11. That makes the band 0.65 eV wide at half its height in the cold, and 0.67 eV at 300 K. The two states' parabolas cross 1.6 eV up, which is the classical barrier to capture without light. Any error in HSE06's gap passes into these energies. Stiff modes rule the phonons' mean energy, so the Huang–Rhys factor is a lower bound. This isn't the light of a transition within Ru's own d or f shells, which wasn't calculated. This hybrid's light, as it's calculated here, wasn't checked against measurement.", "At a charge of +3 at least one starting structure didn't settle, or moved atoms too far out for this cell, and is left out. Where Ru has a partly filled d or f shell, its levels are less sure, since its starting structures and spins come from semilocal functionals, and a hybrid too can misplace such a shell.", "HSE06 often makes so wide a gap too narrow, by a few tenths of an eV or, in the widest, by over 2 eV, so levels may lie further from one edge or both than is given, and one just inside the true gap may be missed."], "on DD-RSH-CAM": ["Our DFT code then relaxed the perfect cell and five of the defect's structures in DD-RSH-CAM, on the same lattice. The perfect cell's atoms moved by up to 0.02 Å, which gained 0.08 eV, and the defect's structures were given the same moves beforehand. The valence-band top and the gap of 8.08 eV are DD-RSH-CAM's by our DFT code for the crystal's own cell, whose atoms were relaxed likewise, but on a k-mesh and with its symmetry kept. That widened the gap by 0.01 eV. DD-RSH-CAM's share of exact exchange falls from 100% at short range to 29% at long range, which is the inverse of the crystal's electronic permittivity, and is half way between at 0.3 Å.", "At a charge of +3 the last holes include some on the host's atoms, up to 5.8 Å from the guest. Their level of 1.36 eV is hardly deeper, if at all, than that of a hole in the perfect crystal, which we estimate at 1.41 eV. So that charge isn't counted. Whether a charge more positive than +2 is stable isn't known.", "At each structure's end our DFT code searched for a lower electronic state, with the net spin free. The atoms were held in that search, so it can miss a state that is lower only once they have moved. For the states that count it found none more than 0.03 eV lower.", "With r²SCAN, VASP also relaxed the states that are stable or nearly so in a larger supercell, of 160 atoms whose images lie 12.0 Å apart, and corrected them likewise. That changed their energies by +0.03 eV at +2, 0.00 eV at +1, −0.03 eV at 0 and −0.03 eV at −1. DD-RSH-CAM wasn't run in that cell, and its energies at those charges are given the same changes. Any other charge takes the change of the nearest one that was repeated.", "As the Fermi level rises through the gap, the defect's charge seems to go from +3 to +2, then +1, then 0, then −1. (+3/+2) isn't settled, and came out 1.36 eV above the valence-band top and 6.72 eV below the conduction-band bottom. (+2/+1) lies 2.51 eV above the valence-band top and 5.57 eV below the conduction-band bottom. (+1/0) lies 3.97 eV above the valence-band top and 4.11 eV below the conduction-band bottom. (0/−1) lies 5.51 eV above the valence-band top and 2.57 eV below the conduction-band bottom.", "Counting from the valence-band top, the study from r²SCAN's energies, in HSE06's gap of 6.3 eV, has (+2/+1) at 1.98 eV; (+1/0) at 3.19 eV; (0/−1) at 4.43 eV. That puts (+2/+1) 4.28 eV, (+1/0) 3.06 eV and (0/−1) 1.83 eV below HSE06's conduction-band bottom.", "At a charge of −1, it has 6 O at 2.12 Å, where Al had 6 O at 1.92 Å. At a charge of 0, with one unpaired electron and 86% of the atoms' spin on one Ru, it has 6 O at 2.03 to 2.06 Å, where Al had 6 O at 1.92 Å. At a charge of +1, with two unpaired electrons and 81% of the atoms' spin on one Ru, it has 6 O at 1.97 Å, where Al had 6 O at 1.92 Å. At a charge of +2, with three unpaired electrons and 76% of the atoms' spin on one Ru, it has 6 O at 1.92 Å, where Al had 6 O at 1.92 Å. At a charge of +3, with two unpaired electrons and 57% of the atoms' spin on one Ru, it has 6 O at 1.92 Å, where Al had 6 O at 1.92 Å.", "The defect's own relaxation in DD-RSH-CAM gained 1.09 eV at +3, 0.12 eV at +2, 0.08 eV at +1, 0.06 eV at 0 and 0.02 eV at −1.", "At a charge of +1 the defect can capture an electron from the conduction-band bottom, which frees 4.11 eV. The atoms then move, by 1.4 amu^½ Å in mass-weighted distance, and give 1.06 eV to phonons, so the emission peaks at 3.06 eV. Of that relaxation, 0.44 eV is the correction for the cell's size, mostly for the ions' polarisation beyond it. The motion and its forces are only those within the cell. By the forces that set off that motion, the phonons' mean energy is 87 meV, and so the Huang–Rhys factor is 12. That makes the band 0.72 eV wide at half its height in the cold, and 0.74 eV at 300 K. The two states' parabolas cross 2.2 eV up, which is the classical barrier to capture without light. Any error in DD-RSH-CAM's gap passes into these energies. Stiff modes rule the phonons' mean energy, so the Huang–Rhys factor is a lower bound. This isn't the light of a transition within Ru's own d or f shells, which wasn't calculated. This hybrid's light, as it's calculated here, wasn't checked against measurement.", "At a charge of +3 at least one starting structure didn't settle, or moved atoms too far out for this cell, and is left out. Where Ru has a partly filled d or f shell, its levels are less sure, since its starting structures and spins come from semilocal functionals, and a hybrid too can misplace such a shell.", "In our tests on oxides of Zn, Cd or main-group metals, DD-RSH-CAM's gap was usually wider than the measured one, in nine of them by 0.7 eV on average. So this gap may be too wide, and levels may lie nearer one edge or both than is given.", "The search can miss holes that are trapped on separate anions, and the hybrid was given a further start for them only where its notes say so, on one choice of atoms. So a state with several holes may lie lower than any here, by some tenths of an eV or more, which would move or add levels on the valence band's side.", "No charge more positive than +3 was calculated, though it may reach one, so a level may be missing, and the formation energy too high."]}, "run_times": ["HSE06 single point, with a search for lower states, in our DFT code, 2 runs (80 atoms): 205 to 813 s each on 8 vCPUs (AMD EPYC).", "HSE06 relaxation, with a search for lower states, in our DFT code, 7 runs (80 atoms): 130 to 4,132 s each on 8 vCPUs (AMD EPYC, Intel Xeon).", "HSE06 band edges of the host in our DFT code (80 atoms): 66 s on 16 vCPUs (AMD EPYC).", "HSE06 relaxation of the host's own cell in our DFT code (80 atoms): 94 s on 8 vCPUs (AMD EPYC).", "HSE06 band edges of the host in our DFT code (80 atoms): 434 s on 8 vCPUs (Intel Xeon).", "DD-RSH-CAM single point, with a search for lower states, in our DFT code, 2 runs (80 atoms): 325 to 1,347 s each on 8 vCPUs (AMD EPYC).", "DD-RSH-CAM relaxation, with a search for lower states, in our DFT code, 7 runs (80 atoms): 237 to 10,950 s each on 8 vCPUs (AMD EPYC, Intel Xeon).", "DD-RSH-CAM band edges of the host in our DFT code (80 atoms): 80 s on 16 vCPUs (AMD EPYC).", "DD-RSH-CAM relaxation of the host's own cell in our DFT code (80 atoms): 570 s on 8 vCPUs (Intel Xeon).", "DD-RSH-CAM band edges of the host in our DFT code (80 atoms): 540 s on 8 vCPUs (Intel Xeon).", "HSE06 single point of a reference in our DFT code, 2 runs (1 to 2 atoms): 11 to 45 s each on 8 vCPUs (AMD EPYC).", "r²SCAN single point, with a search for lower states, in our DFT code, 5 runs (80 atoms): 51 to 166 s each on 8 vCPUs (AMD EPYC, Intel Xeon).", "r²SCAN single point of a reference in our DFT code, 2 runs (1 to 2 atoms): 3 to 10 s each on 8 vCPUs (AMD EPYC).", "G₀W₀ of the host in our DFT code (80 atoms): 156 s on 16 vCPUs (Intel Xeon).", "G₀W₀ of a doped supercell in our DFT code (80 atoms): 73 s on 16 vCPUs (Intel Xeon)."]}